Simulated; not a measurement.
{"formula": "Li3OsBr8", "space_group": "C222", "property": "effective masses", "method": {"name": "r²SCAN+rVV10 without spin–orbit coupling or phonons, as the bare bands' conductivity masses, averaged over each edge's carriers at 300 K", "program": "The DFT code and BoltzTraP2 26.3.1", "known_error": "We have no test on magnets, whose masses depend strongly on the functional."}, "notes": ["A carrier's mass is the harmonic mean over directions.", "The distance to the next band is the least at one k-point, among the states within 0.1 eV of the edge.", "Spin–orbit coupling on its heavy atoms can change the masses markedly.", "The moments are held in their order, which a real crystal may have lost at 300 K. Another order, even of nearly the same energy, can halve or double a heavy mass.", "The remaining notes are on the crystal's structure and ground state.", "The ground state's two gaps alone don't show whether spin–orbit coupling has inverted the bands.", "Without a U, the gap in r²SCAN+rVV10 of a compound with moments on an open d shell can be several times too narrow.", "The magnetic orders were compared without spin–orbit coupling, which is strong on Os, and can change which is lowest.", "r²SCAN+rVV10 can choose the wrong magnetic order, or give one to a crystal that really has none."], "caution": "Some of these results are doubtful; see the notes after them.", "values": {"electron_mass_mₑ": 2.8, "electron_masses_by_direction_mₑ": {"along a": 1.4, "along b": 3.2, "along c": 22}, "electron_density_of_states_mass_mₑ": 2.7, "effective_density_of_conduction_states_at_300_K_per_cm3": 1.1e+20, "distance_to_the_next_conduction_band_of_its_spin_eV": 0.14, "hole_mass_mₑ": 2.3, "hole_masses_by_direction_mₑ": {"along a": 0.87, "along c": 6.6, "along b": 42}, "hole_density_of_states_mass_mₑ": 4.6, "effective_density_of_valence_states_at_300_K_per_cm3": 2.5e+20, "distance_to_the_next_valence_band_of_its_spin_eV": 0.0}, "structure": {"cell": {"a": 7.735, "b": 10.258, "c": 7.729}, "sites": [["Li", "2a", 0, 0, 0], ["Li", "4k", 0.25, 0.25, 0.8004], ["Os", "2d", 0, 0, 0.5], ["Br", "4g", 0, 0.2544, 0], ["Br", "4h", 0, 0.2388, 0.5], ["Br", "8l", 0.2295, -0.0017, 0.7251]], "relaxed_in": "r²SCAN+rVV10", "starting_structure": "a calculated one from the Alexandria database"}, "ground_state": {"method": "r²SCAN+rVV10", "program": "dft", "energy_above_hull_meV_per_atom": 46, "magnetic_order": "antiferromagnetic"}, "notes_on_the_results": {"notes": ["The gap of these bands, 0.28 eV, is well under HSE06's, 0.81, so their edges may be other states than the real ones, or have other shapes.", "The magnetic cell is twice as large as the crystal's primitive cell. That folds the bands, so the next band can be the same one, brought from another wavevector."]}, "run_times": {"this_property": ["r²SCAN+rVV10 single point with band energies, 6 runs (24 atoms, 72 k-points, spin-polarised): from 13 s (bands at 1 k-point) to 3.3 min (bands at 320 k-points) on 16 vCPUs, summing to 7.9 min.", "BoltzTraP2, band interpolation and Boltzmann transport (24 atoms, 14 bands, 343 irreducible k-points): 3 s on 4 vCPUs (AMD EPYC).", "Together these used 2.1 vCPU-hours."]}}